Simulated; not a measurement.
{"formula": "Na2AgPS4", "space_group": "Pmn2_1", "property": "spin–orbit splittings at the band edges", "method": {"name": "r²SCAN with spin–orbit coupling", "program": "dft", "known_error": "In our tests on 11 semiconductors with no atom heavier than tellurium, r²SCAN's split-off energies were typically 5% under the measured ones (in Carrier and Wei, arXiv:cond-mat/0403409), while its gaps are usually too narrow, and its spin splittings have had only one test against measurement (Sakano et al., arXiv:1205.3005)."}, "notes": ["The bands, and so the gap, were made self-consistent with spin–orbit coupling, with no atom moved.", "Coordinates of k are in the reciprocal axes of the conventional cell.", "The remaining notes are on the crystal's structure and ground state.", "r²SCAN puts Cu's and Ag's filled d levels too high, so such a compound's gap is typically 0.6 to 1.1 eV too narrow, and can close."], "caution": "The crystal's structure or ground state is in some doubt; see the notes after the results.", "structure": {"cell": {"a": 7.696, "b": 6.697, "c": 6.889}, "sites": [["Na", "4b", 0.2459, 0.3011, 0], ["Ag", "2a", 0, 0.2384, 0.4287], ["P", "2a", 0, 0.72, 0.9261], ["S", "2a", 0, 0.474, 0.7456], ["S", "2a", 0, 0.6126, 0.2031], ["S", "4b", 0.2095, 0.8984, 0.8596]], "relaxed_in": "r²SCAN", "starting_structure": "a calculated one from the Alexandria database"}, "values": {"r²SCAN_gap_without_the_coupling_eV": 2.29, "r²SCAN_gap_with_the_coupling_eV": 2.29, "valence_top_at": "Γ", "conduction_bottom_at": "near k = (0, 0.17, 0)", "valence_spin_splitting_meV": 0, "valence_spin_splitting_coefficient_α_eV_Å": "under 0.05", "conduction_spin_splitting_meV": 10}, "ground_state": {"method": "r²SCAN", "program": "dft", "energy_above_hull_meV_per_atom": 36, "magnetic_order": "none"}, "notes_on_the_results": {"notes": ["Without the coupling, neither edge is a threefold level that lies clear of the other bands, so no split-off energy is given.", "Spins at the valence edge: the band's two branches lie within 1 meV of each other. Near Γ they have no splitting that is linear in k, or one with a coefficient under 0.05 eV Å. The fit gives about 0.043, which is too small to be resolved here.", "Spins at the conduction edge: the band's two branches lie 9.6 meV apart. The edge lies 0.156 Å⁻¹ from Γ, where time reversal makes them meet, and 33 meV lower than the band there. That is more than the splitting, so the edge has been moved by something else, and no linear coefficient describes it. Close to Γ the band's branches part by 2αk, with α of 0.09 eV Å along [0 1 0] and next to nothing across it, which doesn't count as the edge's.", "The remaining notes are on the crystal's structure and ground state.", "The crystal's relaxation moved far from the starting structure."]}, "run_times": {"this_property": ["r²SCAN+SOC single point with band energies (16 atoms, 36 k-points, with a search for the band edges over many further k-points): 66 s on 16 vCPUs (Intel Xeon)."]}}